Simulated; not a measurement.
{"formula": "Rb2CeSc2S6", "space_group": "C2/m", "property": "band gap", "method": {"name": "HSE06, without phonons or spin–orbit coupling, but for the values that name the coupling", "program": "dft", "known_error": "In our three tests on gaps that end in an empty f level, HSE06 without spin–orbit coupling lay 0 to 1.1 eV above the measured optical gap."}, "notes": ["Coordinates of k are in the reciprocal axes of the conventional cell.", "The remaining notes are on the crystal's structure and ground state.", "r²SCAN leaves the 4f electron of trivalent Ce at the Fermi level, which can make an insulator a metal. A partly filled 4f shell has several states in r²SCAN, and a calculation can end in one that is up to 0.1 eV per atom above the lowest."], "caution": "The crystal's structure or ground state is in some doubt; see the notes after the results.", "structure": {"cell": {"a": 6.66, "b": 11.619, "c": 8.043, "beta": 105.92}, "sites": [["Rb", "4g", 0, 0.1653, 0], ["Ce", "2c", 0, 0, 0.5], ["Sc", "4h", 0, 0.3332, 0.5], ["S", "4i", 0.2857, 0, 0.3156], ["S", "8j", 0.2328, 0.173, 0.6835]], "relaxed_in": "r²SCAN+rVV10", "starting_structure": "a calculated one from the Alexandria database"}, "values": {"band_gap_eV": 2.44, "gap_type": "indirect", "valence_top_at": "Γ", "conduction_bottom_at": "zone-boundary point k = (0, 1, 0)", "least_direct_gap_eV": 2.57, "least_direct_gap_at": "Γ", "band_gap_with_spin_orbit_eV": 2.36}, "ground_state": {"method": "r²SCAN+rVV10", "program": "dft", "energy_above_hull_meV_per_atom": 19, "band_gap_eV": 1.4, "magnetic_order": "none"}, "notes_on_the_results": {"notes": ["The gap with spin–orbit coupling is HSE06's, less the 0.08 eV that the coupling takes from the gap in r²SCAN on this structure.", "The remaining notes are on the crystal's structure and ground state.", "Its Ce comes out tetravalent, with no moment, which is doubtful in a compound without N, O, F or Cl: in our tests Ce was trivalent in all 30 such compounds that had a gap and a measured structure, though most of their formulas ask for that. So the real crystal, if it exists, may have moments on Ce, and then a narrower gap or none, whatever the method's usual error."]}, "run_times": {"this_property": ["HSE06 single point with band energies (11 atoms, 48 k-points, bands at 4 k-points): 2.5 min on 16 vCPUs (AMD EPYC).", "r²SCAN single point (11 atoms, 40 k-points): 9 s on 4 vCPUs (Intel Xeon).", "r²SCAN single point (11 atoms, 180 k-points): 9 s on 16 vCPUs (AMD EPYC).", "r²SCAN single point with band energies (11 atoms, 40 k-points, bands at 77 k-points): 13 s on 16 vCPUs (Intel Xeon).", "r²SCAN single point with band energies (11 atoms, 40 k-points, bands at 49 k-points): 19 s on 4 vCPUs (AMD EPYC).", "r²SCAN+SOC single point with band energies (11 atoms, 40 k-points, with a search for the band edges over many further k-points): 12 s on 16 vCPUs (AMD EPYC).", "Together these used 50 vCPU-minutes.", "Of these, the runs added for a study of the band edges with spin–orbit coupling (methods run: r²SCAN, r²SCAN+SOC) used 11 vCPU-minutes.", "A calculation may also rest on runs that weren't added for it."]}}